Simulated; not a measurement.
{"formula": "Co2ZrGa", "space_group": "Fm-3m", "property": "Bader charges", "method": {"name": "r²SCAN, with Bader's analysis of the density", "program": "our DFT code", "known_error": "In our tests on over 100 crystals, our DFT code's and VASP's mean charges of an element differed by 0.01 e in the median, and by about 0.3 e at most, in perchlorates, where our DFT code's match a calculation with all the electrons."}, "notes": ["A Bader charge is not an oxidation state: in a salt it's usually smaller, and in an alloy it also counts how the atoms share the space.", "Our own script averages the atoms' charges, and gives any maximum of the density on a bond between two like atoms of a non-metal or metalloid to those atoms.", "Electrons between the atoms, as in an electride, count as an atom's unless the density has a maximum there.", "The remaining notes are on the crystal's structure and ground state.", "r²SCAN can give a metal moments that are too large, or that the real one lacks, and can choose the wrong order."], "caution": "The crystal's structure or ground state is in some doubt; see the notes after the results.", "values": {"mean_charges_e": {"Co": -0.65, "Zr": 1.44, "Ga": -0.14}, "mean_basin_volumes_Å3": {"Co": 14.3, "Zr": 12.8, "Ga": 14.4}}, "structure": {"cell": {"a": 6.067}, "sites": [["Co", "8c", 0.25, 0.25, 0.25], ["Zr", "4a", 0, 0, 0], ["Ga", "4b", 0.5, 0.5, 0.5]], "relaxed_in": "r²SCAN", "starting_structure": "a calculated one from the Materials Project"}, "ground_state": {"method": "r²SCAN", "program": "our DFT code", "energy_above_hull_meV_per_atom": 0, "magnetic_order": "antiferromagnetic"}, "notes_on_the_results": {"notes": ["The remaining notes are on the crystal's structure and ground state.", "In its magnetic order, a distortion strains the crystal by up to 2.3%, which is averaged out in the structure that is given."]}, "run_times": {"this_property": ["Our DFT code, r²SCAN single point with Bader charges (8 atoms, 768 k-points, spin-polarised): 83 s on 4 vCPUs (AMD EPYC)."]}}